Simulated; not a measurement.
{"formula": "ZrAgSn", "space_group": "Pnma", "property": "Bader charges", "method": {"name": "r²SCAN, with Bader's analysis of the density", "program": "our DFT code", "known_error": "In our tests on over 100 crystals, our DFT code's and VASP's mean charges of an element differed by 0.01 e in the median, and by about 0.3 e at most, in perchlorates, where our DFT code's match a calculation with all the electrons."}, "notes": ["A Bader charge is not an oxidation state: in a salt it's usually smaller, and in an alloy it also counts how the atoms share the space.", "Our own script averages the atoms' charges, and gives any maximum of the density on a bond between two like atoms of a non-metal or metalloid to those atoms.", "Electrons between the atoms, as in an electride, count as an atom's unless the density has a maximum there.", "The values leave out spin–orbit coupling."], "values": {"mean_charges_e": {"Zr": 1.28, "Ag": -0.66, "Sn": -0.62}, "mean_basin_volumes_Å3": {"Zr": 17.1, "Ag": 20.5, "Sn": 24.7}}, "structure": {"cell": {"a": 6.648, "b": 4.605, "c": 8.139}, "sites": [["Zr", "4c", 0.0082, 0.25, 0.2257], ["Ag", "4c", 0.1903, 0.25, 0.5801], ["Sn", "4c", 0.2525, 0.25, 0.9105]], "relaxed_in": "r²SCAN", "starting_structure": "a calculated one from the Open Quantum Materials Database"}, "ground_state": {"method": "r²SCAN", "program": "our DFT code", "energy_above_hull_meV_per_atom": 90, "magnetic_order": "none"}, "run_times": {"this_property": ["Our DFT code, r²SCAN single point with Bader charges (12 atoms, 360 k-points): 10 s on 16 vCPUs (AMD EPYC)."]}}